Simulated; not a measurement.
{"formula": "SrSO4", "space_group": "Pnma", "property": "the elastic constants, and the bulk, shear and Young's moduli, in HSE06", "method": {"name": "small strains in HSE06, starting from the crystal as relaxed in HSE06", "program": "dft", "run_in": "HSE06", "in_general": "The crystal is relaxed in HSE06, with D3 dispersion if its ground state is in HSE06+D3 or has layers, chains or molecules, and strained slightly along each independent direction, in its magnetic order. Each cell's atoms are relaxed on a coarse k-mesh, and r²SCAN's change of stress on a fine one corrects for that, except in magnetic, correlated or nearly gapless insulators. The moduli are Hill's means at 0 K. The DFT code relaxes the crystal and each strained cell's atoms, and gives the stresses. Our own scripts combine them and fit the constants."}, "values": {"bulk_modulus_in_HSE06_in_GPa": null, "shear_modulus_in_HSE06_in_GPa": null, "Young's_modulus_in_HSE06_in_GPa": null}, "structure": {"cell": {"a": 8.376, "b": 5.415, "c": 6.905}, "sites": [["Sr", "4c", 0.1845, 0.25, 0.1572], ["S", "4c", 0.061, 0.25, 0.6829], ["O", "4c", 0.1913, 0.25, 0.5403], ["O", "4c", 0.4042, 0.25, 0.9087], ["O", "8d", 0.0767, 0.0281, 0.808]], "relaxed_in": "HSE06", "starting_structure": "a measured one from the Crystallography Open Database"}, "notes_on_the_results": {"notes": ["There are no elastic constants in HSE06. The strained cells are first relaxed in r²SCAN, from the hybrid's structure. There a strain of about 1% moves atoms by up to 0.21 Å, too far for the stresses to be taken as linear in it. So in that functional, and at that lattice, the crystal is very soft along that motion, or unstable."]}, "run_times": {"this_calculation": ["r²SCAN relaxation in a fixed cell for the elastic constants, 7 runs (24 atoms, 72 k-points): from 65 s (7 steps) to 2.6 min (14 steps) on 16 vCPUs (AMD EPYC), summing to 11 min."]}}